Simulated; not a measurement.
{"formula": "Cu2MnSb", "space_group": "P4/mmm", "property": "altermagnetism and spin splitting", "method": {"name": "r²SCAN", "program": "dft", "known_error": "Its classing of a given order agreed with a second analysis for all 137 antiferromagnets in our tests, so it is as sure as the calculated order and structure."}, "notes": ["The values leave out spin–orbit coupling.", "The remaining notes are on the crystal's structure and ground state.", "r²SCAN can give a metal moments that are too large, or that the real one lacks, and can choose the wrong order."], "values": {"is_altermagnet": false, "largest_spin_moment_within_a_sphere_μB": 3.88}, "structure": {"cell": {"a": 3.931, "c": 3.929}, "sites": [["Cu", "2e", 0, 0.5, 0.5], ["Mn", "1a", 0, 0, 0], ["Sb", "1c", 0.5, 0.5, 0]], "relaxed_in": "r²SCAN", "starting_structure": "a calculated one from the Alexandria database"}, "ground_state": {"method": "r²SCAN", "program": "dft", "energy_above_hull_meV_per_atom": 139, "magnetic_order": "antiferromagnetic"}, "notes_on_the_results": {"notes": ["In the calculated order, spins are opposed in 2/3 of the Mn–Mn pairs at 3.93 Å and in 2/3 at 5.56 Å. The real crystal's pattern can be another.", "It isn't an altermagnet, since a translation takes one spin's atoms to the other's, which makes the two spins' bands the same at every k-point. None of the orders that were searched is one."]}}